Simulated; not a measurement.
{"formula": "Tb2Ti2O5S2", "space_group": "I4/mmm", "property": "relaxed structure and formation energy", "method": {"name": "r²SCAN", "program": "our DFT code", "known_error": "On compounds of trivalent lanthanides with 4f in the core in our tests, it missed measured volumes by 1.5% and five formation enthalpies by 0.1 eV per atom on average. Its competing phases and elements may have used one too. Put on one zero, their energies agreed within 0.13 meV per atom in nine of ten, but about one magnetic run in fifty ended in another state."}, "notes": ["A learned potential took the relaxation's first steps, and DFT finished it. No distortion of lower symmetry was looked for, except any that an order of spins or orbitals brings, so the crystal may be unstable against one.", "The hull is built from a list of measured and predicted phases of these elements, in the same method. Most of those were relaxed by a learned potential and then loosely by DFT, which in a few left the potential's cell as it was.", "A label such as O1 counts that element's sites, in the structure's order.", "Our list of phases has no other structure of this formula, so none was compared.", "Tb is calculated as trivalent, with its 4f electrons held in the core, so their moment and levels are left out. Its PAW file is pslibrary's, regenerated with an added f projector that was set by agreement with VASP."], "structure": {"cell": {"a": 3.778, "c": 22.951}, "sites": [["Tb", "4e", 0, 0, 0.3339], ["Ti", "4e", 0, 0, 0.0783], ["O", "2a", 0, 0, 0], ["O", "8g", 0, 0.5, 0.099], ["S", "4e", 0, 0, 0.2046]], "relaxed_in": "r²SCAN", "before_relaxation": {"source": "a measured one from the Crystallography Open Database", "space_group": "I4/mmm", "cell": {"a": 3.786, "c": 22.859}, "sites": [["Tb", "4e", 0, 0, 0.3335], ["Ti", "4e", 0, 0, 0.0788], ["O", "2a", 0, 0, 0], ["O", "8g", 0, 0.5, 0.0981], ["S", "4e", 0, 0, 0.2046]]}}, "values": {"formation_energy_eV_per_atom": -3.211, "energy_above_hull_meV_per_atom": 0, "band_gap_eV": 1.08, "gap_is_direct": true, "least_direct_gap_eV": 1.08, "density_g_per_cm3": 5.65, "volume_Å3_per_atom": 14.89, "magnetic_order_without_4f_moments": "none", "dimensions_of_bonding": 3, "is_polar": false, "nearest_neighbours_Å": {"Ti–O": 1.8, "Tb–O": 2.44, "Tb–S": 2.81}, "neighbours": {"Tb": "4 O at 2.44 Å and 5 S (4 at 2.81 and 1 at 2.97 Å)", "Ti": "5 O (1 at 1.80 and 4 at 1.95 Å) and 1 S at 2.90 Å [TiO₅S octahedron, uneven bonds, angles 76 to 104°]", "O1": "2 Ti at 1.80 Å (180° apart)", "O2": "2 Ti at 1.95 Å (152° apart) and 2 Tb at 2.44 Å", "S": "5 Tb (4 at 2.81 and 1 at 2.97 Å) and 1 Ti at 2.90 Å"}, "shortest_distances_of_other_pairs_Å": {"Tb–Ti": 3.35, "Ti–Ti": 3.6, "Tb–Tb": 3.78}, "lowest_mixture_of_other_formulas": [{"formula": "Tb2O2S", "space_group": "P-3m1", "share_of_atoms": 0.455, "formation_energy_eV_per_atom": -3.53, "structure_is_from": "the Materials Project"}, {"formula": "TiO2", "space_group": "I4_1/amd", "share_of_atoms": 0.409, "formation_energy_eV_per_atom": -3.326, "structure_is_from": "the Materials Project"}, {"formula": "TiS2", "space_group": "P-3m1", "share_of_atoms": 0.136, "formation_energy_eV_per_atom": -1.498, "structure_is_from": "the Materials Project"}], "energy_above_that_mixture_meV_per_atom": -42}, "measured": ["Measured at an unlisted temperature: a = 3.786 Å and c = 22.859 Å (Lafond et al., Journal of Alloys and Compounds 338, 185, 2002; COD 1531649). The relaxed volume is the same. In the measured cell, the relaxed fractional coordinates put every atom within 0.03 Å of its measured place.", "Measured: volume 14.89 Å³/atom (diffraction)."], "notes_on_the_results": {"notes": ["The formation energy is relative to hcp Tb (with weak ferromagnetic 5d moments in r²SCAN; another order or stacking of that metal may lie slightly lower), ω-Ti (lower in r²SCAN than its usual form), O₂ molecules and orthorhombic S₈.", "The TiO₂ in the mixture lies 14 meV per atom below its usual form, which is in space group P4_2/mnm (COD 9001681).", "The relaxed crystal is itself among the listed phases, one from the Materials Project, and the Materials Project or the COD lists a sample in its space group.", "Formation energies here have false steps from one lanthanide to the next. In our tests against measurement, and relative to La₂O₃, the sesquioxides in plain r²SCAN are bound too weakly by 0.4 eV for each Pr, 0.25 for Nd and 0.1 for Sm, and too strongly for Tb to Tm. The steps are smaller in alloys. The energy above the hull mostly cancels these steps. These calculations overstate the lanthanides' contraction. In our r²SCAN tests against measured cells, insulators' volumes were typically 2% too large with Pr or Nd and 1 to 2% too small with Dy to Tm, against 0.5% too large with Y, La or Lu.", "No moments survive from a start with parallel spins.", "The band gap is direct, at Γ.", "At its size, the gap in r²SCAN is typically 20 to 40% too narrow, by our tests, and can be under half the real one."]}, "run_times": {"relaxation_and_ground_state": ["Our DFT code, r²SCAN single point, 2 runs (11 atoms): 11 s (256 k-points) and 12 s (72 k-points, spin-polarised) on 4 vCPUs (AMD EPYC).", "Our DFT code, r²SCAN relaxation (11 atoms, 72 k-points, 6 steps): 13 s on 4 vCPUs (AMD EPYC).", "Our DFT code, r²SCAN single point with band energies, 5 runs (11 atoms, 72 k-points): from 7 s (bands at 5 k-points) to 11 s (bands at 56 k-points) on 4 vCPUs (AMD EPYC), summing to 42 s.", "Together these used 5.2 vCPU-minutes."]}}